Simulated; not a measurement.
{"formula": "KIn2GaBr4", "space_group": "P2/m", "property": "effective masses", "method": {"name": "r²SCAN+rVV10 without spin–orbit coupling or phonons, as the bare bands' conductivity masses, averaged over each edge's carriers at 300 K", "program": "The DFT code and BoltzTraP2 26.3.1", "known_error": "In our tests against HSE06 with spin–orbit coupling, r²SCAN's mean masses were 8% off for the electrons of 12 semiconductors and 13% off for the holes of nine, which were mostly too light."}, "notes": ["A carrier's mass is the harmonic mean over directions.", "The distance to the next band is the least at one k-point, among the states within 0.1 eV of the edge.", "Spin–orbit coupling on its heavy atoms can change the masses markedly.", "Coordinates of k are in the reciprocal axes of the conventional cell.", "The remaining notes are on the crystal's structure and ground state.", "The gap of a halide in r²SCAN+rVV10 is typically 25 to 35% too narrow, by our tests."], "structure": {"cell": {"a": 7.854, "b": 4.542, "c": 8.025, "beta": 109.07}, "sites": [["K", "1a", 0, 0, 0], ["In", "1f", 0, 0.5, 0.5], ["In", "1g", 0.5, 0, 0.5], ["Ga", "1e", 0.5, 0.5, 0], ["Br", "2m", 0.2588, 0, 0.7636], ["Br", "2n", 0.2514, 0.5, 0.2396]], "relaxed_in": "r²SCAN+rVV10", "starting_structure": "a calculated one from the Alexandria database"}, "values": {"electron_mass_mₑ": 0.34, "electron_masses_by_direction_mₑ": {"along b": 0.24, "along [101]": 0.29, "along [10−1]": 0.88}, "electron_density_of_states_mass_mₑ": 0.4, "effective_density_of_conduction_states_at_300_K_per_cm3": 6.4e+18, "conduction_bottom_at": "zone-boundary point k = (0.5, 0.5, −0.5)", "distance_to_the_next_conduction_band_eV": 0.31, "hole_mass_mₑ": 0.33, "hole_masses_by_direction_mₑ": {"at 7° from c": 0.32, "across that direction": 0.34}, "hole_density_of_states_mass_mₑ": 0.48, "effective_density_of_valence_states_at_300_K_per_cm3": 8.3e+18, "valence_top_at": "Γ", "distance_to_the_next_valence_band_eV": 0.91}, "ground_state": {"method": "r²SCAN+rVV10", "program": "dft", "energy_above_hull_meV_per_atom": 115, "magnetic_order": "none"}, "notes_on_the_results": {"notes": ["The valence band comes within 0.02 eV of its top at the zone-boundary point k = (0.5, 0.5, −0.5) too."]}, "run_times": {"this_property": ["r²SCAN+rVV10 single point with band energies, 6 runs (8 atoms, 32 k-points): from 5 s (bands at 63 k-points) to 15 s (bands at 320 k-points) on 16 vCPUs (Intel Xeon), summing to 61 s.", "BoltzTraP2, band interpolation and Boltzmann transport (8 atoms, 3 bands, 652 irreducible k-points): 24 s on 4 vCPUs (AMD EPYC).", "Together these used 18 vCPU-minutes."]}}